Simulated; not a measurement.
{"formula": "Cu2MgSiS4", "space_group": "Pmn2_1", "property": "point defect", "of": {"defect": "P on Si's site"}, "method": {"name": "r²SCAN supercell at one k-point, searched from several starting structures in PBEsol, corrected for its size, and set against HSE06's band edges", "program": "VASP 6.6.1, with our DFT code for the band edges and the permittivity, and pydefect 0.10.1 for the correction", "known_error": "Twenty donors' levels were 0.15 eV from measured ones on average, but the seven deeper than 0.1 eV were 0.4 off and the worst 1.4; formation energies were 0.5 eV off for Schottky and Frenkel pairs, nearly all in halides, and a like calculation of neutral oxygen vacancies was 0.8 eV off."}, "notes": ["Charges from +1 to −3 were calculated, in a supercell of 64 atoms whose images lie 11.7 Å apart. There, at one mean-value k-point, away from Γ, VASP relaxed 16 defect structures with PBEsol, and then, with r²SCAN, the best at each charge that the defect held. A relaxation stops, often at its first step in the second functional, once it is predicted to gain under 4 meV more in the first or 8 meV in the second, and that gain is counted. One that runs out of steps may have up to 50 meV left. The size correction (after Kumagai and Oba) uses a static permittivity of 7.8 to 8.3 by axis.", "The remaining notes are on the crystal's structure and ground state.", "r²SCAN puts Cu's and Ag's filled d levels too high, so such a compound's gap is typically 0.6 to 1.1 eV too narrow, and can close."], "caution": "Some of these results are doubtful; see the notes after them.", "structure": {"cell": {"a": 7.543, "b": 6.406, "c": 6.17}, "sites": [["Cu", "4b", 0.2479, 0.1766, 0], ["Mg", "2a", 0, 0.3439, 0.4897], ["Si", "2a", 0, 0.678, 0.9919], ["S", "2a", 0, 0.3587, 0.889], ["S", "2a", 0, 0.6953, 0.3389], ["S", "4b", 0.2284, 0.8379, 0.8691]], "relaxed_in": "r²SCAN", "starting_structure": "a measured one from the Crystallography Open Database"}, "values": {"host_band_gap_eV": 3.06, "stable_charges": [1, 0, -1, -2], "transition_levels": [{"charges": "+1/0", "above_valence_band_eV": 1.7, "below_conduction_band_eV": 1.36}, {"charges": "0/-1", "above_valence_band_eV": 1.74, "below_conduction_band_eV": 1.33}, {"charges": "-1/-2", "above_valence_band_eV": 2.98, "below_conduction_band_eV": 0.09}], "formation_energy_with_fermi_level_at_valence_band_top_eV": {"+1": 0.64, "0": 2.34, "-1": 4.08, "-2": 7.05, "-3": 10.13}, "formation_energy_with_fermi_level_in_mid_gap_eV": 2.17, "growth_for_these_energies": {"favours_the_defect": "most", "chemical_potentials_from_elements_at_0_K_eV": {"P": -0.37, "Si": -0.88}, "in_equilibrium_with": ["solid Cu₃SiS₄ from Alexandria", "solid Mg₂SiS₄ from the Materials Project", "solid Cu₂P from Alexandria", "solid MgS from the Materials Project"]}, "unpaired_electrons": {"+1": 0, "0": 1, "-1": 0, "-2": 1}, "capture_of_a_carrier": {"charge_before": 0, "captures": "hole", "zero_phonon_line_eV": 1.7, "relaxation_energy_eV": 0.46, "mean_phonon_energy_meV": 35, "huang_rhys_factor": 13.2, "classical_barrier_to_nonradiative_capture_eV": 0.83, "emission_peak_if_radiative_eV": 1.24, "emission_width_at_300_K_eV": 0.39}}, "ground_state": {"method": "r²SCAN", "program": "our DFT code", "energy_above_hull_meV_per_atom": 2, "magnetic_order": "none"}, "notes_on_the_results": {"notes": ["Aligned by the mean electrostatic potential, HSE06's valence-band top lies 0.77 eV below r²SCAN's, and its conduction-band bottom 0.07 eV above r²SCAN's, whose gap is 2.22 eV with the supercell's settings. Unless it is said below, a deep level stays put while those edges move, so its depth changes by that edge's shift.", "At a charge of +1, it has 4 S at 2.10 Å, where Si had 4 S at 2.14 Å. At a charge of 0, with one unpaired electron and 75% of the atoms' spin on one P and four S, it has 4 S at 2.19 to 2.23 Å, where Si had 4 S at 2.14 Å. At a charge of −1, it has 3 S at 2.13 to 2.17 Å, where Si had 4 S at 2.14 Å (of which 1 S is now 3.65 Å away), and lies 1.4 Å off the site, and one Mg atom has moved 1.1 Å towards the defect's site. At a charge of −2, with one unpaired electron and 41% of the atoms' spin on one P, it has 3 S at 2.18 to 2.35 Å, where Si had 4 S at 2.14 Å (of which 1 S is now 3.41 Å away), and lies 1.2 Å off the site, and one Mg atom has moved 1.1 Å towards the defect's site.", "At a charge of −3 it or the atoms near it can rearrange, but the best such structure that was found misses being stable by 0.01 eV where it comes nearest: it has 3 S at 2.25 to 2.50 Å and 2 Cu at 2.33 Å, where Si had 4 S at 2.14 Å (of which 1 S is now 3.18 Å away), and lies 0.9 Å off the site, and one Mg atom has moved 1.1 Å towards the defect's site.", "These energies put the crystal 2 meV per atom above its competing phases of other formulas, which is within the functional's error, so it is taken as level with them, which narrows the chemical potentials' range or fixes them.", "At a charge of 0 the defect can capture a hole from the valence-band top, which frees 1.70 eV. The atoms then move, by 1.9 amu^½ Å in mass-weighted distance, and give 0.46 eV to phonons, so the emission peaks at 1.24 eV. Of that relaxation, 0.06 eV is the correction for the cell's size, mostly for the ions' polarisation beyond it. The motion and its forces are only those within the cell. By the forces that set off that motion, the phonons' mean energy is 35 meV, and so the Huang–Rhys factor is 13. That makes the band 0.30 eV wide at half its height in the cold, and 0.39 eV at 300 K. The two states' parabolas cross 0.83 eV up, which is the classical barrier to capture without light. Any error in HSE06's gap passes into these energies. Stiff modes rule the phonons' mean energy, so the Huang–Rhys factor is a lower bound. In our tests in GaN, this method's emission peaks were 0.15 to 0.9 eV too low.", "That near the conduction-band bottom, and at so high a charge, (−1/−2) may not lie in the gap at all, given the error of the correction for the cell's size.", "The size correction reaches 2.0 eV, so the energy at a charge of −3 is less sure. The charge 0 is stable by only 0.02 eV, which is within this method's error, so it may not be stable at all. Only the nearest neighbours are listed, so longer bonds may be left out. HSE06 often makes so wide a gap too narrow, by a few tenths of an eV or, in the widest, by over 2 eV, so levels may lie further from one edge or both than is given, and one just inside the true gap may be missed. The edges' error also passes into the formation energies of charged states, and of those with a shallow or localised carrier."]}, "run_times": {"this_property": ["Our DFT code, r²SCAN single point (16 atoms, 36 k-points): 9 s on 4 vCPUs (AMD EPYC).", "Our DFT code, HSE06 single point with band energies (16 atoms, 36 k-points, bands at 3 k-points): 84 s on 16 vCPUs (AMD EPYC).", "Our DFT code, r²SCAN single point with band energies (16 atoms, 64 k-points, bands at 4 k-points): 11 s on 4 vCPUs (AMD EPYC).", "Our DFT code, r²SCAN DFPT Γ-point phonons, permittivity and Born charges with their ground state (16 atoms, 54 k-points, further k-points of its own for the field's response): 63 s on 16 vCPUs (AMD EPYC).", "pydefect, finite-size charge corrections, 19 runs: 2 to 3 s each on 4 vCPUs (AMD EPYC), summing to 45 s.", "Its runs, timed or not, include those on the perfect crystal, and any on an element, but not those behind its hull of competing phases."]}}